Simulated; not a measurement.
{"formula": "Li3AuS2", "space_group": "Ibam", "property": "orbital make-up of the electronic states", "method": {"name": "r²SCAN, with Löwdin's projections of the states", "program": "our DFT code", "known_error": "In our tests on 61 crystals, our DFT code and VASP agreed within 0.05 eV on a centre and 1 point on a share nine times in ten, but another choice of orbitals often changes a share by 10 to 60% of itself, and typically moves a centre by 0.1 eV, or by 0.3 for an early metal's d and 0.7 for a metal's p."}, "notes": ["Our DFT code projects the states on free atoms' orbitals, made orthogonal by Löwdin's method, and our own script averages over energy, so counts and shares are approximate.", "A shell's centre is the mean energy of the middle 80% of its filled states, over all its element's atoms, and its marks are the means around their 10% and 90% points. Its count includes its share of the bonds, so a formally empty shell has one too.", "Energies are from the valence-band top, and states are counted down to −12 eV, or −17 for S 3p. A shell may have gaps between its marks, so its centre is a mean and needn't be a level. Weight in a distant band can pull a mark far out, and the centre too.", "The shares of the highest filled and the lowest empty state are means over any states that are degenerate with them. Those within 0.3 eV can differ, since a flatter band nearby can outweigh that state.", "These states are calculated without spin–orbit coupling, which would split Au 5d.", "The remaining notes are on the crystal's structure and ground state.", "The gap in r²SCAN is typically 20 to 30% too narrow, by our tests.", "With spin–orbit coupling a gap in r²SCAN is usually too narrow, so it needn't be nearer the real one than the gap without."], "caution": "Some of these results are doubtful; see the notes after them.", "structure": {"cell": {"a": 5.786, "b": 11.268, "c": 6.295}, "sites": [["Li", "4a", 0, 0, 0.25], ["Li", "8g", 0, 0.2723, 0.25], ["Au", "4d", 0.5, 0, 0], ["S", "8j", 0.2069, 0.1411, 0]], "relaxed_in": "r²SCAN", "starting_structure": "a measured one from the Crystallography Open Database"}, "values": {"filled_shells": {"Au 5d": {"electrons_per_atom": 9.6, "centre_eV": -3.37, "lower_mark_eV": -4.7, "upper_mark_eV": -1.3}, "S 3p": {"electrons_per_atom": 5.2, "centre_eV": -2.39, "lower_mark_eV": -4.8, "upper_mark_eV": -0.8}}, "shares_within_0.3_eV_of_the_valence_band_top_percent": {"Au 5d": 43, "S 3p": 38, "the rest": 19}, "shares_within_0.3_eV_of_the_conduction_band_bottom_percent": {"S 3p": 3, "the rest": 97}, "shares_of_the_highest_filled_state_percent": {"Au 5d": 47, "S 3p": 29, "the rest": 24}, "shares_of_the_lowest_empty_state_percent": {"the rest": 100}}, "ground_state": {"method": "r²SCAN", "program": "our DFT code", "energy_above_hull_meV_per_atom": 0, "magnetic_order": "none"}, "notes_on_the_results": {"notes": ["The rest of the states lies in shells that aren't named, such as most elements' outer s, or in no orbital, as between the atoms. At the conduction-band bottom it is so large that the named shells are a poor description. Most metals' empty p shells aren't projected on, so their neighbours' counts and shares take in part of that weight.", "The remaining notes are on the crystal's structure and ground state.", "Learned potentials relaxed some other structures of this formula and put them higher, and DFT didn't calculate them, so one may still be lower."]}, "run_times": {"this_property": ["Our DFT code, r²SCAN single point with density of states (12 atoms, 5×5×5 k-mesh, 11×11×11 k-mesh for the density of states): 13 s on 16 vCPUs (AMD EPYC)."]}}